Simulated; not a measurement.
{"formula": "K4BaPu3O12", "space_group": "Im-3m", "property": "refractive index and optical absorption", "method": {"name": "r²SCAN by independent particles, moved to HSE06's gap, without excitons, local fields, phonons or spin–orbit coupling", "program": "dft", "known_error": "In our test on PbTe, whose gap spin–orbit coupling nearly closes, this method falsely made it a solar cell of 28% efficiency."}, "notes": ["Spin–orbit coupling, which is left out, splits a partly filled f shell, and may change the gap and this spectrum markedly.", "The onsets share the error of HSE06's gap. We have no test on such magnets, and in our tests on four magnetic dioxides of actinides HSE06 missed the measured gap by 0.3 eV on average.", "Coordinates of k are in the reciprocal axes of the conventional cell.", "The remaining notes are on the crystal's structure and ground state.", "A partly filled 5f shell has several states in r²SCAN, and a calculation can end in one that is up to 0.1 eV per atom above the lowest, with another gap and another ranking of the magnetic orders.", "r²SCAN puts the filled 5f levels of plutonium too high and the empty ones too low, so the real gap may be much wider than r²SCAN's, as it was by 1.5 to 2 eV in our tests of three dioxides.", "The ground state's two gaps alone don't show whether spin–orbit coupling has inverted the bands.", "With spin–orbit coupling a gap in r²SCAN is usually too narrow, unless the bands are inverted, so it needn't be nearer the real one than the gap without.", "r²SCAN can choose the wrong magnetic order, or give one to a crystal that really has none."], "caution": "Some of these results are doubtful; see the notes after them.", "structure": {"cell": {"a": 8.734}, "sites": [["K", "8c", 0.25, 0.25, 0.25], ["Ba", "2a", 0, 0, 0], ["Pu", "6b", 0, 0.5, 0.5], ["O", "12d", 0.25, 0, 0.5], ["O", "12e", 0.2859, 0, 0]], "relaxed_in": "r²SCAN", "starting_structure": "a calculated one from the Alexandria database"}, "values": {"refractive_index_at_long_wavelengths": 2.2, "electronic_permittivity": 4.83, "refractive_index_at_589_nm": 2.76, "abbe_number": null, "onset_of_direct_absorption_at_1_per_μm_eV": 2.21, "onset_above_band_gap_eV": 0.21, "onset_of_direct_absorption_at_10_per_μm_eV": 2.24, "direct_absorption_at_589_nm_per_μm": 0, "efficiency_of_an_ideal_solar_cell_0.5_μm_thick_by_direct_absorption_percent": 15.8}, "ground_state": {"method": "r²SCAN", "program": "dft", "energy_above_hull_meV_per_atom": 39, "magnetic_order": "ferromagnetic"}, "notes_on_the_results": {"notes": ["Spin–orbit coupling takes much of r²SCAN's gap, so this spectrum, which lacks it, may be far from the real one.", "Every transition is moved up by 1.63 eV, which makes the least direct gap 2.21 eV, as in HSE06. The band gap in HSE06 is 2.01 eV, and without phonons nothing is absorbed between the two.", "The transition across r²SCAN's least direct gap, at a point near k = (0.5, 0.5, 0.29), is weak: its Kane energy 2|p|²/m is 0.07 eV, as a mean over polarisations. The first transition at that point whose mean Kane energy is 1 eV or more lies 3.01 eV higher. But absorption is strong just above that gap, so the transition across the least direct gap doesn't describe the edge.", "Up to 9 eV, the mean ε₂, smoothed by 0.1 eV, has 6 peaks, of which the lowest in energy and the most prominent are 5.8 at 2.4 eV, 3.9 at 6.2 eV, 3.4 at 6.9 eV and 3.6 at 8.3 eV.", "The index doesn't rise from 656 nm to 486, where it is 2.50 and 2.15, so it has no Abbe number.", "Sunlight (AM1.5G) offers 14.5 mA/cm² above the band gap of 2.01 eV, of which a film 500 nm thick on a mirror, with no reflection at its front, absorbs 10.1 by direct transitions. With only the radiative loss of a perfect absorber with that gap, a film's efficiency would be 15.8%. That is as uncertain as the absorption near the edge.", "The shift exceeds the gap that it corrects, so the strength of the absorption near the edge is uncertain. Where that absorption is strong, the index is uncertain too, even at long wavelengths. In a magnet one shift for all transitions is crude, and those within an ion's own shell, which colour many such crystals, are missing. With Pu, spin–orbit coupling could lower the edge by anything from almost nothing to about 1.2 eV, and no value from this spectrum is corrected for that. If p, d or f levels of Pu form a band edge, spin–orbit coupling mixes them, which can brighten a weak or forbidden transition, though not one that parity forbids. r²SCAN misplaces the f levels of Pu, so the transitions from or to them are unreliable.", "The remaining notes are on the crystal's structure and ground state.", "The ground state's moments on plutonium are the spins alone, without the orbital moments that spin–orbit coupling brings. The real moments on plutonium, and their order, may be quite different, or they may vanish."]}, "run_times": {"this_property": ["HSE06 single point with band energies, 2 runs (20 atoms, 3×3×3 k-mesh, bands at 5 k-points, spin-polarised): 2.1 to 3.5 min each on 16 vCPUs.", "PBEsol+U single point, 2 runs (20 atoms, 2×2×2 k-mesh, spin-polarised): 17 to 24 s each on 4 vCPUs (Intel Xeon).", "PBEsol+U search for the lowest filling of the orbitals (20 atoms, 2×2×2 k-mesh, spin-polarised, light settings): 4.8 min on 4 vCPUs (Intel Xeon).", "r²SCAN single point with independent-particle optics, 2 runs (20 atoms, 256 k-points, spin-polarised): 37 s (1 k-point for the optics, 68 empty bands) and 9.5 min (109 empty bands, k·p interpolation between the k-points) on 16 vCPUs (Intel Xeon).", "Together these used 4.6 vCPU-hours."]}}